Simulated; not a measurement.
{"material": "amorphous SiO₂/largely crystalline HfO₂ with an oxide layer of 75% Zr and 25% Nb", "family": "dipole layers between amorphous silica and largely crystalline hafnia", "design": {"dopant": "Nb", "codopant": "Zr", "share": 75}, "added_cations_1e14_per_cm2": {"Nb": 1.81, "Zr": 5.44}, "method": "Learned potentials made this structure. NEP89 quenched the two films, and PET-MAD relaxed them, and then, with every mass set to 25 u, melted the middle of the stack at 5000 K, held it at 3200 K for 4.5 ps, cooled it to 1400 K in 9 ps and then to 100 K, and relaxed it. r²SCAN at 500 eV (PAW, Γ point, dipole correction) then relaxed it for up to 12 steps, towards 0.12 eV/Å. Atoms tagged 0 stayed where the potentials put them, and those tagged 2 moved as one body. The undoped stacks' and crystalline oxides' values were calculated beforehand in the DFT code, with the same PAW files. A threshold shift is the vacuum step of a blank, which is the same stack with a layer of HfO₂, less this stack's.", "check_against_measurements": "This method missed its check: for six elements, differences between mean shifts were 0.32 V off, where 0.25 was allowed and predicting no change gives 0.44. That supports a large change's direction, and not its size. The other quantities are unchecked. No measured shift was compared for Nb. No measured shift was compared for Zr.", "limits": "There is no silicon channel, gate metal or fixed charge, and the layer was put at the interface by hand. The potentials have no explicit long-range electrostatics. PET-MAD's energies favour large dipoles more than r²SCAN's do, so it probably exaggerates differences between layers. The slab's free faces can set its gap. The melt's height is fixed by an assumed volume for each oxide, which the added thickness mostly repeats.", "note": "This is one small glass. Its step scatters from glass to glass by 0.6 to 1.2 V, depending on the layer, so only the mean of many is a prediction. A state's shares are as the DFT code divides it among the atoms, and another division would give other shares.", "zero_of_the_shifts": "The blank only adds HfO₂ to HfO₂, which should shift nothing, yet its vacuum step lies 0.26 ± 0.05 V from that of the stack with no layer, for an unknown cause. So the zero of these shifts is unsure by about that much, and those from the blank were mostly more negative than the measured ones. This layer's mean shift is negative from the blank and positive from the stack with no layer, so the calculation doesn't show which way it moves a threshold.", "threshold_shift_of_all_cells_V": {"mean": -0.087, "standard_error": 0.065, "cells": 128, "mean_from_the_stack_with_no_layer": 0.178}, "r2SCAN": {"vacuum_step_hafnia_less_silica_eV": -1.533, "slab_gap_eV": 3.214, "highest_filled_state_shares": {"O": 0.94, "Si": 0.0, "Hf": 0.02, "Zr": 0.03, "Nb": 0.01}, "lowest_empty_state_shares": {"O": 0.31, "Si": 0.0, "Hf": 0.05, "Zr": 0.02, "Nb": 0.61}, "threshold_shift_V": 0.387, "largest_force_left_eV_per_angstrom": 0.115, "dopants": {"Nb": {"effective_coordination_number": 5.38, "oxygen_bond_angstrom": 1.979, "share_of_its_oxygens_on_Si": 0.08, "share_of_its_oxygens_on_Hf": 0.75}, "Zr": {"effective_coordination_number": 4.38, "oxygen_bond_angstrom": 2.028, "share_of_its_oxygens_on_Si": 0.27, "share_of_its_oxygens_on_Hf": 0.45}}, "Si_O_Si_bridges": 43, "oxygens_on_one_Si": 9, "O_O_bonds": 0}, "structure_from_the_learned_potentials": {"cell_angstrom": [10.5, 10.5, 29.0], "elements": "O O O O O O O O O Si O O Si Si O Si Si Si O O O O O O O Si O O O O O Si O O O O O O O O O O Si Si Si O Si O O O Si O O O Si Si O O Si Si Si O Si O Si Si O O Si O Si Si O Hf O O Hf Hf Hf O O Hf Hf O O O O Hf O O O O Hf Hf Hf Hf Hf O O O O Hf Hf O O O Hf O Hf O O O Hf Hf O O Hf O O Hf O Hf O O O Hf Hf O O O O O O Hf O O O O O O O O O O Zr Zr O Zr O O O O Zr O Zr O O O O O O O Nb O O Nb Zr O O", "tags": "0110111011010100010100100010011100100001110011011111110100010000010011112111221212211112112211111122211222221222112122222212122111112212221211111111111111111111111111111", "positions_angstrom": [[2.528, 2.356, 7.661], [0.094, 10.388, 12.475], [9.435, 1.078, 10.02], [9.384, 2.866, 5.388], [1.865, 4.647, 13.776], [0.937, 4.599, 11.28], [7.533, 6.436, 14.945], [5.701, 1.542, 8.046], [4.324, 1.784, 10.123], [1.691, 8.069, 9.846], [9.777, 0.232, 5.658], [0.571, 7.061, 10.474], [1.121, 2.605, 8.435], [8.599, 4.415, 12.77], [4.651, 5.591, 5.118], [5.046, 5.304, 8.272], [5.757, 1.38, 6.433], [9.857, 10.007, 9.667], [10.267, 6.33, 7.474], [8.808, 3.182, 11.719], [6.161, 8.542, 7.776], [0.676, 4.146, 8.278], [1.955, 0.396, 14.237], [8.3, 8.687, 6.106], [2.06, 7.514, 8.259], [2.782, 2.344, 6.042], [0.862, 2.387, 12.839], [6.246, 7.569, 5.333], [6.214, 5.723, 7.241], [9.04, 9.174, 10.841], [0.922, 9.526, 9.708], [10.332, 5.724, 10.951], [2.756, 3.814, 5.354], [6.211, 10.37, 5.959], [6.968, 2.133, 10.228], [10.495, 1.789, 7.593], [9.468, 9.701, 8.112], [2.093, 6.323, 5.949], [4.251, 1.66, 5.82], [2.544, 0.663, 11.735], [1.57, 2.164, 9.909], [2.952, 8.141, 10.83], [6.706, 8.83, 6.279], [8.045, 3.649, 5.974], [1.342, 0.823, 12.838], [3.054, 3.27, 11.793], [3.29, 5.213, 5.937], [5.596, 8.839, 10.552], [9.38, 5.765, 12.249], [4.92, 6.634, 9.202], [1.654, 3.764, 12.464], [5.467, 4.012, 9.143], [8.064, 0.69, 12.193], [7.044, 4.808, 12.853], [1.117, 7.121, 6.988], [8.327, 1.793, 11.033], [1.428, 1.684, 5.393], [7.371, 4.934, 5.146], [9.78, 4.975, 8.24], [2.91, 1.96, 10.838], [6.162, 5.963, 5.635], [6.855, 2.518, 5.998], [9.676, 9.382, 6.541], [8.59, 4.231, 7.414], [10.389, 1.69, 5.962], [5.574, 8.092, 9.211], [3.717, 4.89, 7.467], [0.492, 8.458, 6.296], [9.05, 9.896, 12.333], [9.319, 5.282, 9.735], [5.623, 2.404, 9.405], [6.386, 5.878, 13.893], [3.446, 9.149, 23.882], [3.43, 4.491, 18.464], [3.482, 2.93, 19.942], [1.642, 5.71, 18.32], [1.697, 2.748, 23.452], [1.698, 7.997, 23.449], [1.813, 0.981, 16.094], [6.949, 6.708, 23.818], [10.451, 2.863, 20.026], [3.446, 5.333, 22.351], [5.198, 7.996, 23.45], [5.141, 8.44, 18.207], [3.631, 2.006, 15.967], [0.437, 2.356, 16.076], [5.236, 5.656, 18.334], [10.451, 0.083, 22.351], [6.92, 0.369, 20.168], [8.5, 1.255, 15.232], [10.445, 3.899, 23.875], [5.196, 9.463, 22.062], [1.732, 1.777, 19.808], [5.172, 1.799, 19.74], [5.204, 7.056, 19.748], [0.005, 9.627, 18.297], [6.894, 4.372, 18.434], [8.646, 0.262, 18.22], [10.448, 6.709, 23.818], [3.449, 1.459, 23.824], [1.698, 4.212, 22.06], [6.784, 9.715, 18.33], [3.463, 9.602, 18.466], [8.7, 9.467, 22.058], [1.7, 1.486, 21.87], [8.701, 6.738, 21.864], [8.697, 2.746, 23.444], [10.448, 9.15, 23.876], [8.706, 1.675, 19.722], [6.945, 3.897, 23.871], [5.194, 1.484, 21.864], [6.949, 1.457, 23.815], [8.619, 6.934, 19.779], [1.697, 7.104, 19.747], [5.197, 6.735, 21.866], [1.712, 0.536, 18.206], [5.196, 2.747, 23.445], [8.697, 4.216, 22.057], [8.703, 1.487, 21.862], [10.447, 5.332, 22.35], [1.7, 6.734, 21.866], [6.948, 0.081, 22.349], [8.34, 5.878, 18.097], [3.448, 3.9, 23.877], [10.28, 8.084, 19.718], [6.946, 5.332, 22.349], [3.448, 0.082, 22.355], [10.35, 5.52, 20.129], [7.085, 8.189, 19.719], [0.442, 6.821, 15.419], [3.433, 5.66, 20.193], [3.435, 0.376, 20.183], [1.7, 9.461, 22.058], [8.699, 7.999, 23.446], [5.19, 0.494, 18.223], [3.447, 6.707, 23.821], [10.448, 1.458, 23.821], [5.195, 4.214, 22.055], [3.446, 8.146, 20.017], [6.948, 9.148, 23.875], [6.929, 2.876, 19.827], [10.465, 0.327, 20.13], [6.966, 5.614, 20.254], [10.136, 4.765, 16.792], [4.934, 0.234, 15.361], [9.139, 6.494, 16.143], [8.684, 9.124, 13.7], [4.23, 8.275, 12.527], [8.862, 3.158, 18.198], [1.734, 8.483, 18.218], [5.783, 2.087, 14.854], [6.992, 3.866, 16.45], [8.704, 9.886, 15.558], [0.131, 10.107, 16.315], [2.249, 6.026, 15.071], [5.243, 4.972, 14.668], [8.919, 8.332, 17.178], [9.152, 4.098, 14.254], [5.686, 7.038, 13.021], [3.377, 4.75, 16.415], [6.683, 9.895, 16.238], [3.41, 9.93, 16.436], [0.111, 4.289, 18.574], [5.084, 3.203, 17.972], [1.674, 3.25, 18.299], [5.095, 3.464, 15.845], [9.087, 2.991, 15.894], [3.075, 7.343, 13.897], [4.736, 9.826, 13.655]]}, "structure_after_r2SCAN": {"cell_angstrom": [10.5, 10.5, 29.0], "elements": "O O O O O O O O O Si O O Si Si O Si Si Si O O O O O O O Si O O O O O Si O O O O O O O O O O Si Si Si O Si O O O Si O O O Si Si O O Si Si Si O Si O Si Si O O Si O Si Si O Hf O O Hf Hf Hf O O Hf Hf O O O O Hf O O O O Hf Hf Hf Hf Hf O O O O Hf Hf O O O Hf O Hf O O O Hf Hf O O Hf O O Hf O Hf O O O Hf Hf O O O O O O Hf O O O O O O O O O O Zr Zr O Zr O O O O Zr O Zr O O O O O O O Nb O O Nb Zr O O", "tags": "0110111011010100010100100010011100100001110011011111110100010000010011112111221212211112112211111122211222221222112122222212122111112212221211111111111111111111111111111", "positions_angstrom": [[2.528, 2.356, 7.661], [0.029, 10.317, 12.417], [9.43, 1.092, 10.003], [9.384, 2.866, 5.388], [1.695, 4.607, 13.722], [0.872, 4.596, 11.225], [7.298, 6.421, 14.81], [5.701, 1.542, 8.046], [4.312, 1.793, 10.13], [1.639, 8.073, 9.809], [9.777, 0.232, 5.658], [0.524, 7.076, 10.458], [1.121, 2.605, 8.435], [8.472, 4.448, 12.673], [4.651, 5.591, 5.118], [5.046, 5.304, 8.272], [5.757, 1.38, 6.433], [9.836, 10.019, 9.652], [10.267, 6.33, 7.474], [8.774, 3.203, 11.667], [6.161, 8.542, 7.776], [0.676, 4.146, 8.278], [1.876, 0.365, 14.151], [8.3, 8.687, 6.106], [2.06, 7.514, 8.259], [2.782, 2.344, 6.042], [0.764, 2.332, 12.725], [6.246, 7.569, 5.333], [6.214, 5.723, 7.241], [8.972, 9.165, 10.768], [0.898, 9.539, 9.701], [10.279, 5.741, 10.928], [2.756, 3.814, 5.354], [6.211, 10.37, 5.959], [6.953, 2.131, 10.203], [10.495, 1.789, 7.593], [9.468, 9.701, 8.112], [2.093, 6.323, 5.949], [4.251, 1.66, 5.82], [2.5, 0.621, 11.681], [1.558, 2.157, 9.902], [2.91, 8.139, 10.762], [6.706, 8.83, 6.279], [8.045, 3.649, 5.974], [1.266, 0.775, 12.747], [2.988, 3.241, 11.807], [3.29, 5.213, 5.937], [5.545, 8.885, 10.517], [9.3, 5.787, 12.205], [4.92, 6.638, 9.2], [1.551, 3.726, 12.403], [5.456, 4.012, 9.144], [8.035, 0.692, 12.142], [6.906, 4.807, 12.684], [1.117, 7.121, 6.988], [8.308, 1.803, 10.998], [1.428, 1.684, 5.393], [7.371, 4.934, 5.146], [9.78, 4.975, 8.24], [2.892, 1.943, 10.829], [6.162, 5.963, 5.635], [6.855, 2.518, 5.998], [9.676, 9.382, 6.541], [8.59, 4.231, 7.414], [10.389, 1.69, 5.962], [5.553, 8.105, 9.2], [3.717, 4.89, 7.467], [0.492, 8.458, 6.296], [8.976, 9.866, 12.262], [9.277, 5.299, 9.712], [5.604, 2.406, 9.397], [6.2, 5.846, 13.728], [3.137, 9.132, 23.697], [3.14, 4.458, 18.294], [3.187, 2.908, 19.77], [1.348, 5.676, 18.154], [1.388, 2.731, 23.267], [1.388, 7.98, 23.264], [1.557, 0.999, 15.97], [6.639, 6.691, 23.633], [10.154, 2.838, 19.852], [3.137, 5.316, 22.166], [4.888, 7.979, 23.265], [4.84, 8.422, 18.048], [3.353, 2.039, 15.894], [0.145, 2.324, 15.866], [4.957, 5.638, 18.161], [10.141, 0.066, 22.166], [6.612, 0.348, 19.99], [8.163, 1.238, 15.089], [10.135, 3.882, 23.69], [4.886, 9.446, 21.877], [1.441, 1.76, 19.632], [4.883, 1.786, 19.555], [4.914, 7.033, 19.567], [-0.279, 9.586, 18.119], [6.616, 4.355, 18.27], [8.346, 0.218, 18.041], [10.138, 6.692, 23.633], [3.139, 1.442, 23.639], [1.388, 4.196, 21.875], [6.474, 9.694, 18.173], [3.162, 9.576, 18.31], [8.39, 9.45, 21.873], [1.39, 1.469, 21.685], [8.391, 6.721, 21.679], [8.388, 2.729, 23.26], [10.139, 9.134, 23.691], [8.412, 1.635, 19.536], [6.635, 3.88, 23.686], [4.884, 1.467, 21.679], [6.639, 1.44, 23.63], [8.331, 6.91, 19.595], [1.405, 7.079, 19.572], [4.888, 6.718, 21.681], [1.424, 0.507, 18.05], [4.886, 2.73, 23.26], [8.387, 4.199, 21.872], [8.393, 1.47, 21.677], [10.137, 5.315, 22.165], [1.39, 6.718, 21.681], [6.638, 0.064, 22.164], [8.088, 5.834, 17.923], [3.138, 3.883, 23.692], [9.992, 8.053, 19.549], [6.637, 5.316, 22.164], [3.138, 0.065, 22.17], [10.048, 5.493, 19.956], [6.798, 8.157, 19.529], [0.232, 6.828, 15.258], [3.138, 5.635, 20.009], [3.141, 0.361, 20.01], [1.391, 9.444, 21.873], [8.389, 7.982, 23.261], [4.894, 0.485, 18.034], [3.138, 6.691, 23.636], [10.138, 1.441, 23.636], [4.885, 4.197, 21.87], [3.15, 8.119, 19.853], [6.638, 9.132, 23.69], [6.649, 2.85, 19.652], [10.161, 0.304, 19.947], [6.677, 5.591, 20.071], [9.883, 4.725, 16.636], [4.671, 0.242, 15.265], [8.933, 6.456, 15.962], [8.544, 9.081, 13.599], [4.118, 8.288, 12.435], [8.584, 3.105, 18.016], [1.446, 8.451, 18.046], [5.478, 2.089, 14.679], [6.71, 3.845, 16.288], [8.437, 9.876, 15.431], [-0.143, 10.129, 16.154], [2.051, 6.065, 14.94], [5.027, 4.956, 14.47], [8.717, 8.287, 17.003], [8.941, 4.153, 14.185], [5.551, 7.021, 12.849], [3.151, 4.775, 16.259], [6.409, 9.856, 16.105], [3.134, 9.914, 16.305], [-0.177, 4.266, 18.417], [4.815, 3.189, 17.819], [1.385, 3.214, 18.113], [4.831, 3.472, 15.679], [8.802, 2.952, 15.753], [2.937, 7.347, 13.781], [4.606, 9.835, 13.568]]}, "run_times": ["melt and quench of 2 cells with the learned potential PET-MAD, 64 runs (169 atoms): 2,537 to 5,374 s each on 4 vCPUs (AMD EPYC, Intel Xeon).", "r²SCAN relaxation, 128 runs (169 atoms): 93 to 1,081 s each on 16 vCPUs (AMD EPYC, Intel Xeon).", "HSE06 single point, 4 runs (169 atoms): 486 to 819 s each on 16 vCPUs (AMD EPYC, Intel Xeon)."]}